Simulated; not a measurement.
{"formula": "V3Cr3Ga2", "space_group": "R32", "property": "surface energy and work function", "of": {"face": "(1 1 -2 0)", "terminations": ["2 V, with 2 Ga at 0.86 Å beneath it as cut", "V, with Cr at 0.10 Å beneath it as cut"]}, "method": {"name": "r²SCAN on a slab", "program": "dft", "known_error": "In our r²SCAN tests on four faces of Fe and Ni, work functions were 0.25 to 1.0 eV too low, and Fe's mean surface energy matched measurement; other magnets' are untested."}, "notes": ["The slab was started in the crystal's magnetic order, and no other was tried at the face.", "The surface stress is rough: in our test on one face of a metal, it went from 0.8 to 1.9 N/m with the mesh and the thickness.", "The moments are sizes, for each element's outermost atoms, however deep those lie. Each is within a sphere whose radius is about 0.4 of its atom's shortest bond, so a change in that bond at the face changes the value by that alone.", "The cut breaks 30.5 V–Cr (2.41 to 2.95 Å), 12.2 Cr–Ga (2.65 to 2.71 Å), 12.2 V–Ga (2.66 Å), 6.1 Cr–Cr (3.07 Å) and 6.1 V–V (2.94 Å) bonds per nm², for the two new faces together.", "The slab's two sides differ, so its energy and stress are their means, and any pair of numbers is in the order of the terminations.", "The slab is bare and stoichiometric. A learned potential (PET-OMat) chose its cut and starting positions, from which r²SCAN relaxed it, with its middle held. A reconstruction may have been missed, and no other thickness was tried.", "The remaining notes are on the crystal's structure and ground state.", "r²SCAN puts the magnetic metals Cr, Fe and Co too low in energy beside many of their compounds, so one that has been made can seem unstable, most of all where that element is among its competing phases.", "r²SCAN can give a metal moments that are too large, or that the real one lacks, and can choose the wrong order.", "r²SCAN's large moments on V made several metals' volumes over 5% too large in our tests."], "values": {"mean_surface_energy_J_per_m2": 2.27, "work_function_eV": [3.78, 3.7], "mean_tensile_surface_stress_averaged_over_directions_N_per_m": 0.3, "outer_atoms_move_out_from_slab_middle_A": [{"V": -0.18}, {"V": 0.02}], "moment_within_spheres_of_topmost_atoms_μB": [{"V": 2.15, "Cr": 2.44}, {"V": 2.21, "Cr": 2.99}], "their_moment_within_spheres_in_the_crystal_μB": [{"V": 1.74, "Cr": 2.47}, {"V": 1.74, "Cr": 2.47}]}, "structure": {"cell": {"a": 6.796, "c": 8.357}, "sites": [["V", "9d", 0.7463, 0, 0], ["Cr", "9e", 0.2607, 0, 0.5], ["Ga", "6c", 0, 0, 0.2554]], "relaxed_in": "r²SCAN", "starting_structure": "a calculated one from the Open Quantum Materials Database", "slab": {"atoms": 24, "thickness_A": 10.2, "surface_cell": {"a": 4.81, "b": 6.81, "gamma": 89.8}}}, "ground_state": {"method": "r²SCAN", "program": "dft", "energy_above_hull_meV_per_atom": 42, "magnetic_order": "ferrimagnetic"}, "notes_on_the_results": {"notes": ["Another cut of this face gives 2.25 J/m², as the mean of its two sides."]}, "run_times": {"this_property": ["The learned potential PET-OMat, first guess at the structure, which DFT may not use (8 atoms): 8 s on 4 vCPUs (Intel Xeon).", "The learned potential PET-OMat, screening and relaxations of candidate slabs, 3 runs (at most 96 atoms): from 53 s (1 face) to 2.6 min (12 faces) on 16 vCPUs, summing to 4.5 min.", "r²SCAN relaxation in a fixed cell, 8 runs (spin-polarised, cell with vacuum): from 79 s (24 atoms, 48 k-points, 6 steps) to 10 min (48 atoms, 24 k-points, 5 steps) on 16 vCPUs, summing to 37 min.", "r²SCAN single point, 14 runs (spin-polarised): from 62 s (16 atoms, 896 k-points) to 11 min (48 atoms, 48 k-points, cell with vacuum) on 16 vCPUs, summing to 53 min.", "Together these used 25 vCPU-hours.", "These runs were for 8 cuts of its faces together."]}}